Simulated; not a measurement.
{"formula": "SrCa2BiP", "space_group": "P4/mmm", "property": "band gap under pressure", "method": {"name": "r²SCAN+rVV10, from cells of slightly less and more volume with the shape and atoms relaxed, at 0 K", "program": "dft", "known_error": "In our tests of r²SCAN on nine mostly stiff crystals without moments, the gap's dE/d ln V was on average 1.0 eV from the measured one and its dE/dP 7 meV per GPa, though a soft crystal's error per GPa can be many times that."}, "notes": ["The remaining notes are on the crystal's structure and ground state.", "Without spin–orbit coupling, the gap in r²SCAN+rVV10 of a compound of Pb, Bi or Po can be far wider than the real one, as it is in PbTe and Bi₂Te₃.", "With spin–orbit coupling a gap in r²SCAN+rVV10 is usually too narrow, so it needn't be nearer the real one than the gap without."], "caution": "Some of these results are doubtful; see the notes after them.", "structure": {"cell": {"a": 5.4, "c": 5.719}, "sites": [["Sr", "1a", 0, 0, 0], ["Ca", "2e", 0, 0.5, 0.5], ["Bi", "1c", 0.5, 0.5, 0], ["P", "1b", 0, 0, 0.5]], "relaxed_in": "r²SCAN+rVV10", "starting_structure": "a calculated one from the Alexandria database"}, "values": {"gap_slope_with_pressure_meV_per_GPa": 33.7, "gap_slope_with_log_volume_eV": -1.3, "least_direct_gap_slope_with_log_volume_eV": -1.3, "hydrostatic_bulk_modulus_GPa": 38.5}, "ground_state": {"method": "r²SCAN+rVV10", "program": "dft", "energy_above_hull_meV_per_atom": 103, "band_gap_eV": 0.37, "band_gap_with_spin_orbit_eV": 0.0, "magnetic_order": "none"}, "notes_on_the_results": {"notes": ["With 1% less and more volume (steps of 0.01 in ln V), and the shape and atoms relaxed, the pressure changes by +0.39 and −0.38 GPa, which is a bulk modulus of 38.5 GPa. Each 1% of volume changes a by 0.32% and c by 0.36%.", "The r²SCAN+rVV10 gap changes by +13 meV when squeezed and by −13 meV when stretched, so dE/d ln V is −1.30 eV and dE/dP is 33.7 meV per GPa.", "The gap stays direct, so the least direct gap has nearly the same slope.", "Spin–orbit coupling closes the gap in r²SCAN+rVV10, so these values, which leave it out, may be far off."]}, "run_times": {"this_property": ["r²SCAN+rVV10 relaxation in a fixed cell, 5 runs (5 atoms, 250 k-points, 1 step): 9 to 12 s each on 4 vCPUs (AMD EPYC), summing to 53 s.", "r²SCAN+rVV10 single point with band energies, 3 runs (5 atoms, 128 k-points, bands at 33 k-points): 9 to 10 s each on 4 vCPUs (AMD EPYC), summing to 28 s.", "Together these used 5.4 vCPU-minutes."]}}